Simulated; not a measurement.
{"formula": "VRhIr", "space_group": "Cmcm", "property": "plasma frequency and Fermi velocity", "method": {"name": "r²SCAN", "program": "The DFT code and BoltzTraP2 26.3.1", "known_error": "In our tests on 28 metals, its plasma frequencies missed the measured ones by 13% in the median and were mostly too high, most of all in the magnets Fe and FeSn, at 1.7 and 2.6 times the measured."}, "notes": ["BoltzTraP2 interpolated the bands from 2814 irreducible k-points. The sums over the Fermi surface are at 300 K, without spin–orbit coupling. The plasma frequency is Drude's, unscreened. All electrons are taken to have one mean free path λ, which isn't calculated. Correlations that make electrons heavier are left out."], "values": {"plasma_frequency_eV": 4.78, "rms_fermi_velocity_1e5_m_per_s": 3.51, "resistivity_times_mean_free_path_1e-16_ohm_m2": 8.24, "lowest_plasma_frequency_eV": 3.69, "highest_plasma_frequency_eV": 6.35, "resistivity_times_mean_free_path_along_best_axis_1e-16_ohm_m2": 4.84, "resistivity_times_mean_free_path_along_worst_axis_1e-16_ohm_m2": 13.7}, "structure": {"cell": {"a": 2.74, "b": 13.879, "c": 4.295}, "sites": [["V", "4c", 0, 0.1088, 0.25], ["Rh", "4c", 0, 0.7725, 0.25], ["Ir", "4c", 0, 0.4411, 0.25]], "relaxed_in": "r²SCAN", "starting_structure": "a calculated one from the Alexandria database"}, "ground_state": {"method": "r²SCAN", "program": "dft", "energy_above_hull_meV_per_atom": 79, "magnetic_order": "none"}, "notes_on_the_results": {"notes": ["The plasma frequency is 6.35 eV along a, 3.81 along c and 3.69 along b, with a root mean square of 4.78. On their own k-mesh, these sums have 0.97 states per eV and atom at the Fermi level.", "The resistivity times λ is 4.84 × 10⁻¹⁶ Ω m² along a, 11.8 along c and 13.7 along b, with a harmonic mean of 8.24."]}, "run_times": {"this_property": ["r²SCAN single point with band energies, 4 runs (6 atoms, 560 k-points): from 24 s (bands at 170 k-points) to 35 s (bands at 320 k-points) on 4 vCPUs (Intel Xeon), summing to 2.0 min.", "r²SCAN single point with band energies, 4 runs (6 atoms, 560 k-points): from 8 s to 23 s (both of those: bands at 1,407 k-points) on 16 vCPUs, summing to 62 s.", "BoltzTraP2, band interpolation and Boltzmann transport, 4 runs (6 atoms, 9 bands): from 5 s (170 irreducible k-points) to 46 s (2,814 irreducible k-points) on 4 vCPUs (AMD EPYC), summing to 64 s.", "Together these used 29 vCPU-minutes."]}}